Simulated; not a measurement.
{"material": "amorphous SiO₂/largely crystalline HfO₂ with an oxide layer of 75% Lu and 25% Pm", "family": "dipole layers between amorphous silica and largely crystalline hafnia", "design": {"dopant": "Pm", "codopant": "Lu", "share": 75}, "added_cations_1e14_per_cm2": {"Lu": 5.44, "Pm": 1.81}, "method": "Learned potentials made this structure. NEP89 quenched the two films, and PET-MAD relaxed them, and then, with every mass set to 25 u, melted the middle of the stack at 5000 K, held it at 3200 K for 4.5 ps, cooled it to 1400 K in 9 ps and then to 100 K, and relaxed it. r²SCAN in our DFT code at 500 eV (PAW, Γ point, dipole correction) then relaxed it for up to 12 steps, towards 0.12 eV/Å. Atoms tagged 0 stayed where the potentials put them, and those tagged 2 moved as one body. The undoped stacks' and crystalline oxides' values were calculated beforehand in our DFT code, with the same PAW files. A threshold shift is the vacuum step of a blank, which is the same stack with a layer of HfO₂, less this stack's. The learned potential is poor for open 4f shells, so it melted La in place of Pm, and only the DFT relaxation tells the two apart. There Pm is trivalent, with its 4f electrons held in the core, so their levels are left out of the gap.", "check_against_measurements": "This method missed its check: for six elements, differences between mean shifts were 0.32 V off, where 0.25 was allowed and predicting no change gives 0.44. That supports a large change's direction, and not its size. The other quantities are unchecked. No measured shift was compared for Lu. No measured shift was compared for Pm.", "limits": "There is no silicon channel, gate metal or fixed charge, and the layer was put at the interface by hand. The potentials have no explicit long-range electrostatics. PET-MAD's energies favour large dipoles more than r²SCAN's do, so it probably exaggerates differences between layers. The slab's free faces can set its gap. The melt's height is fixed by an assumed volume for each oxide, which the added thickness mostly repeats.", "note": "This is one small glass. Its step scatters from glass to glass by 0.6 to 1.2 V, depending on the layer, so only the mean of many is a prediction. A state's shares are as our DFT code divides it among the atoms, and another division would give other shares.", "caution": "Some of these results are doubtful; see the notes after them.", "zero_of_the_shifts": "The blank only adds HfO₂ to HfO₂, which should shift nothing, yet its vacuum step lies 0.26 ± 0.05 V from that of the stack with no layer, for an unknown cause. So the zero of these shifts is unsure by about that much, and those from the blank were mostly more negative than the measured ones.", "threshold_shift_of_all_cells_V": {"mean": -0.288, "standard_error": 0.068, "cells": 128, "mean_from_the_stack_with_no_layer": -0.024}, "r2SCAN": {"vacuum_step_hafnia_less_silica_eV": -0.88, "slab_gap_eV": 3.941, "highest_filled_state_shares": {"O": 0.92, "Si": 0.0, "Hf": 0.03, "Lu": 0.04, "Pm": 0.01}, "lowest_empty_state_shares": {"O": 0.6, "Si": 0.36, "Hf": 0.01, "Lu": 0.03, "Pm": 0.0}, "threshold_shift_V": -0.146, "largest_force_left_eV_per_angstrom": 0.335, "dopants": {"Lu": {"effective_coordination_number": 5.22, "oxygen_bond_angstrom": 2.214, "share_of_its_oxygens_on_Si": 0.44, "share_of_its_oxygens_on_Hf": 0.56}, "Pm": {"effective_coordination_number": 4.9, "oxygen_bond_angstrom": 2.349, "share_of_its_oxygens_on_Si": 0.11, "share_of_its_oxygens_on_Hf": 0.78}}, "Si_O_Si_bridges": 40, "oxygens_on_one_Si": 14, "O_O_bonds": 0}, "structure_from_the_learned_potentials": {"cell_angstrom": [10.5, 10.5, 29.0], "elements": "O Si O Si O O O O O O Si O Si O O O O Si O Si O O O Si O O Si O O O O Si Si Si O O Si O Si O O O O O O O Si Si Si O Si O Si Si O Si O O O O Si O Si Si O O O O O O Si O O Hf O O O O O O O Hf O O Hf O O Hf Hf Hf Hf O O O O O Hf O O O O O Hf O Hf Hf Hf O Hf O Hf Hf O O O Hf O Hf Hf O O O O Hf O O O O O O Hf O O Hf O O Hf O O Hf Hf O O O O O O Lu O O Lu O O O Pm Lu O O Pm Lu Lu Lu O O", "tags": "10001100010110110101101110011001111100011100111000100111100001000000010011211212221112221112221121211221212112211211211221221222211222112112221111111111111111111111", "positions_angstrom": [[1.251, 3.513, 10.02], [8.499, 0.38, 6.428], [6.005, 5.307, 8.02], [9.253, 5.872, 6.963], [5.412, 2.25, 11.602], [7.016, 3.58, 9.877], [2.183, 1.842, 8.208], [8.112, 10.235, 7.871], [0.698, 2.908, 6.288], [6.359, 9.077, 9.565], [9.8, 2.844, 7.135], [8.745, 6.808, 10.934], [1.026, 1.989, 9.397], [5.594, 0.103, 7.401], [3.041, 3.623, 11.996], [8.038, 1.751, 11.692], [1.512, 9.627, 7.877], [5.842, 8.755, 11.1], [10.091, 1.973, 8.472], [9.442, 7.459, 9.672], [4.558, 4.097, 9.969], [7.318, 10.379, 5.416], [6.619, 1.085, 9.603], [4.574, 3.849, 11.595], [5.246, 10.132, 11.753], [7.854, 5.862, 6.13], [1.434, 7.113, 6.114], [7.892, 9.787, 16.172], [2.69, 8.365, 9.863], [1.994, 0.681, 5.848], [9.397, 4.352, 7.501], [0.501, 2.238, 16.217], [7.952, 1.863, 13.338], [1.784, 4.433, 11.267], [9.605, 8.618, 12.901], [4.759, 7.542, 11.1], [5.011, 2.874, 6.213], [5.503, 6.865, 5.912], [4.252, 7.87, 5.92], [7.064, 8.349, 12.069], [1.971, 2.888, 16.63], [1.077, 0.852, 10.511], [9.069, 6.907, 8.226], [4.816, 9.271, 5.204], [10.403, 8.614, 9.967], [2.569, 5.833, 10.747], [6.903, 2.192, 10.677], [2.5, 8.381, 8.269], [2.096, 2.129, 6.604], [8.59, 2.023, 6.405], [3.123, 7.324, 11.093], [5.71, 4.23, 5.632], [5.738, 3.947, 8.896], [8.452, 7.569, 12.434], [8.215, 6.384, 13.495], [5.099, 0.917, 12.72], [0.628, 4.774, 12.291], [1.685, 7.072, 7.733], [0.053, 6.23, 5.995], [9.991, 10.393, 6.122], [1.025, 9.971, 6.347], [5.476, 4.732, 12.517], [6.66, 10.376, 8.583], [6.28, 5.552, 6.419], [3.852, 8.416, 7.387], [5.303, 1.534, 5.331], [3.381, 3.003, 6.179], [5.571, 2.79, 7.757], [1.128, 8.597, 5.519], [10.483, 2.882, 14.887], [5.718, 0.02, 5.778], [2.946, 6.941, 5.428], [0.974, 2.538, 19.827], [7.984, 9.414, 18.115], [6.37, 9.289, 21.976], [9.785, 10.325, 18.218], [0.919, 7.643, 19.12], [6.368, 4.042, 21.977], [3.512, 8.38, 19.287], [8.121, 3.716, 23.788], [8.12, 8.968, 23.789], [4.618, 5.156, 22.27], [0.674, 5.848, 15.227], [1.179, 0.043, 20.084], [9.899, 1.292, 19.585], [9.869, 9.29, 21.972], [1.127, 1.274, 23.735], [8.119, 10.405, 22.262], [1.326, 3.916, 18.406], [2.791, 1.346, 19.684], [8.014, 3.788, 17.752], [9.872, 1.316, 21.781], [4.621, 1.274, 23.735], [2.867, 4.043, 21.978], [6.302, 0.29, 17.995], [8.037, 0.032, 20.076], [4.621, 10.404, 22.263], [4.627, 5.699, 20.002], [1.118, 3.714, 23.796], [10.158, 2.588, 17.6], [4.846, 10.028, 15.904], [6.37, 6.566, 21.786], [2.869, 7.82, 23.367], [8.1, 5.523, 20.178], [2.869, 2.567, 23.362], [6.437, 0.852, 15.962], [9.87, 2.57, 23.363], [1.143, 5.279, 20.159], [10.126, 9.868, 14.716], [1.115, 8.967, 23.79], [1.119, 5.155, 22.27], [9.917, 6.433, 19.679], [0.063, 8.479, 16.115], [2.872, 1.32, 21.775], [8.351, 2.572, 19.479], [2.757, 6.631, 19.586], [4.615, 3.714, 23.791], [6.414, 6.458, 19.476], [4.476, 9.362, 17.848], [9.873, 4.039, 21.976], [8.112, 1.277, 23.733], [0.806, 0.629, 16.064], [1.126, 6.527, 23.739], [1.118, 10.406, 22.262], [9.984, 5.112, 18.128], [2.874, 6.57, 21.783], [2.868, 9.294, 21.98], [9.869, 6.566, 21.786], [8.121, 6.526, 23.741], [2.962, 8.434, 16.704], [6.484, 1.478, 19.673], [6.368, 1.317, 21.777], [4.621, 8.964, 23.789], [6.37, 7.818, 23.367], [6.092, 3.055, 18.643], [8.744, 7.551, 18.416], [9.87, 7.822, 23.365], [3.205, 3.135, 18.973], [2.572, 5.54, 17.882], [6.368, 2.569, 23.36], [8.121, 5.156, 22.268], [4.62, 6.523, 23.745], [8.923, 0.845, 14.04], [4.65, 0.479, 20.095], [4.737, 5.625, 15.307], [7.909, 3.425, 13.655], [2.432, 7.936, 12.395], [9.895, 4.614, 13.983], [7.524, 2.447, 16.443], [6.171, 8.255, 18.565], [9.656, 6.546, 16.497], [3.762, 1.058, 13.489], [6.646, 5.367, 17.88], [8.327, 5.039, 15.865], [4.536, 4.117, 17.233], [6.611, 5.114, 14.306], [1.202, 10.087, 13.681], [4.815, 2.142, 15.989], [2.715, 6.888, 15.075], [3.166, 0.896, 15.54], [1.019, 9.56, 11.661], [1.223, 9.351, 17.842], [2.979, 0.332, 17.895], [6.432, 1.14, 13.707]]}, "structure_after_r2SCAN": {"cell_angstrom": [10.5, 10.5, 29.0], "elements": "O Si O Si O O O O O O Si O Si O O O O Si O Si O O O Si O O Si O O O O Si Si Si O O Si O Si O O O O O O O Si Si Si O Si O Si Si O Si O O O O Si O Si Si O O O O O O Si O O Hf O O O O O O O Hf O O Hf O O Hf Hf Hf Hf O O O O O Hf O O O O O Hf O Hf Hf Hf O Hf O Hf Hf O O O Hf O Hf Hf O O O O Hf O O O O O O Hf O O Hf O O Hf O O Hf Hf O O O O O O Lu O O Lu O O O Pm Lu O O Pm Lu Lu Lu O O", "tags": "10001100010110110101101110011001111100011100111000100111100001000000010011211212221112221112221121211221212112211211211221221222211222112112221111111111111111111111", "positions_angstrom": [[1.208, 3.571, 9.894], [8.499, 0.38, 6.428], [6.005, 5.307, 8.02], [9.253, 5.872, 6.963], [5.274, 2.293, 11.457], [6.997, 3.608, 9.882], [2.183, 1.842, 8.208], [8.112, 10.235, 7.871], [0.698, 2.908, 6.288], [6.377, 9.05, 9.51], [9.8, 2.844, 7.135], [8.552, 6.969, 10.895], [1.02, 2.017, 9.37], [5.594, 0.103, 7.401], [2.901, 3.697, 11.9], [7.94, 1.714, 11.651], [1.512, 9.627, 7.877], [5.763, 8.785, 11.013], [10.091, 1.973, 8.472], [9.396, 7.495, 9.667], [4.476, 4.108, 9.859], [7.318, 10.379, 5.416], [6.596, 1.108, 9.557], [4.434, 3.89, 11.478], [5.089, 10.18, 11.492], [7.854, 5.862, 6.13], [1.434, 7.113, 6.114], [7.503, 9.796, 15.898], [2.698, 8.428, 9.856], [1.994, 0.681, 5.848], [9.397, 4.352, 7.501], [0.265, 2.433, 15.789], [7.728, 1.956, 13.268], [1.694, 4.531, 11.118], [9.473, 8.774, 12.793], [4.742, 7.526, 11.031], [5.011, 2.874, 6.213], [5.503, 6.865, 5.912], [4.252, 7.87, 5.92], [6.924, 8.523, 12.094], [1.642, 3.183, 16.307], [1.077, 0.902, 10.498], [9.069, 6.907, 8.226], [4.816, 9.271, 5.204], [10.459, 8.554, 9.969], [2.547, 5.886, 10.617], [6.83, 2.208, 10.641], [2.5, 8.381, 8.269], [2.096, 2.129, 6.604], [8.59, 2.023, 6.405], [3.107, 7.344, 11.06], [5.71, 4.23, 5.632], [5.738, 3.947, 8.896], [8.299, 7.726, 12.391], [8.082, 6.558, 13.477], [4.896, 0.935, 12.475], [0.456, 4.981, 12.0], [1.685, 7.072, 7.733], [0.053, 6.23, 5.995], [9.991, 10.393, 6.122], [1.025, 9.971, 6.347], [5.339, 4.795, 12.363], [6.66, 10.376, 8.583], [6.28, 5.552, 6.419], [3.852, 8.416, 7.387], [5.303, 1.534, 5.331], [3.381, 3.003, 6.179], [5.571, 2.79, 7.757], [1.128, 8.597, 5.519], [10.424, 2.93, 14.328], [5.718, 0.02, 5.778], [2.946, 6.941, 5.428], [0.546, 2.646, 19.347], [7.62, 9.5, 17.822], [5.995, 9.416, 21.632], [9.404, 10.463, 17.888], [0.584, 7.76, 18.887], [5.993, 4.169, 21.634], [3.152, 8.445, 18.963], [7.746, 3.843, 23.444], [7.745, 9.094, 23.445], [4.243, 5.283, 21.927], [0.33, 5.954, 14.99], [0.812, 0.176, 19.753], [9.501, 1.37, 19.278], [9.494, 9.417, 21.629], [0.752, 1.401, 23.392], [7.744, 10.532, 21.919], [0.905, 4.089, 18.004], [2.411, 1.533, 19.342], [7.619, 3.887, 17.339], [9.497, 1.442, 21.438], [4.246, 1.401, 23.391], [2.491, 4.17, 21.634], [5.962, 0.394, 17.706], [7.677, 0.142, 19.772], [4.246, 10.531, 21.92], [4.253, 5.779, 19.705], [0.742, 3.841, 23.452], [9.757, 2.857, 17.026], [4.612, 9.889, 15.651], [5.994, 6.693, 21.442], [2.494, 7.947, 23.024], [7.727, 5.621, 19.827], [2.494, 2.694, 23.019], [6.025, 0.862, 15.669], [9.495, 2.696, 23.02], [0.788, 5.379, 19.807], [9.9, 9.984, 14.57], [0.74, 9.094, 23.446], [0.744, 5.282, 21.926], [9.555, 6.561, 19.344], [-0.293, 8.63, 15.942], [2.497, 1.447, 21.432], [7.984, 2.639, 19.022], [2.415, 6.693, 19.261], [4.24, 3.841, 23.448], [6.028, 6.493, 19.105], [4.152, 9.534, 17.663], [9.497, 4.166, 21.633], [7.737, 1.404, 23.389], [0.538, 0.805, 15.833], [0.75, 6.654, 23.396], [0.743, 10.533, 21.919], [9.655, 5.3, 17.778], [2.499, 6.697, 21.44], [2.493, 9.421, 21.637], [9.494, 6.693, 21.442], [7.746, 6.653, 23.397], [2.556, 8.694, 16.396], [6.11, 1.598, 19.35], [5.992, 1.444, 21.433], [4.246, 9.091, 23.445], [5.995, 7.945, 23.024], [5.648, 3.148, 18.347], [8.401, 7.659, 18.08], [9.495, 7.949, 23.021], [2.8, 3.331, 18.674], [2.277, 5.716, 17.446], [5.992, 2.696, 23.017], [7.746, 5.283, 21.924], [4.244, 6.65, 23.401], [8.624, 0.972, 14.101], [4.271, 0.558, 19.734], [4.4, 5.529, 15.135], [7.674, 3.543, 13.405], [2.406, 7.941, 12.359], [9.695, 4.719, 13.66], [6.911, 2.653, 16.019], [5.823, 8.348, 18.308], [9.242, 6.705, 16.136], [3.509, 0.954, 13.153], [6.218, 5.433, 17.488], [8.053, 5.044, 15.607], [4.109, 3.905, 16.846], [6.346, 5.188, 14.202], [1.11, 10.131, 13.647], [4.302, 1.959, 15.672], [2.443, 6.769, 15.217], [2.773, 0.471, 15.123], [1.06, 9.591, 11.611], [0.887, 9.484, 17.67], [2.638, 0.478, 17.624], [6.186, 1.192, 13.503]]}, "notes_on_the_results": {"known_limit": "Where our DFT code holds a lanthanide's 4f shell in the core, it uses pslibrary's PAW files with an added f projector. That projector was set by agreement with VASP, so a repeat in VASP isn't wholly independent. "}, "run_times": ["melt and quench of 2 cells with the learned potential PET-MAD, 64 runs (164 atoms): 2,552 to 5,030 s each on 4 vCPUs (AMD EPYC, Intel Xeon).", "r²SCAN relaxation in our DFT code, 128 runs (164 atoms): 147 to 1,136 s each on 16 vCPUs (AMD EPYC, Intel Xeon).", "HSE06 single point in our DFT code, 4 runs (164 atoms): 464 to 1,301 s each on 16 vCPUs (AMD EPYC, Intel Xeon)."]}